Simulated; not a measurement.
{"formula": "Sc5Sn2Sb2", "space_group": "Cmce", "property": "Mössbauer parameters", "of": {"nucleus": "119Sn"}, "method": {"name": "r²SCAN", "program": "dft", "known_error": "In our tests its isomer shifts missed 27 measured ones by 0.12 mm/s on average, and its splittings were typically a quarter off, and too large for tin(II)."}, "notes": ["The parameters are for atoms at rest. Velocities are for the γ ray of 23.87 keV. The splitting has the sign of eQVzz, for the excited level's tabulated quadrupole moment Q of −132 mb (Stone, IAEA, INDC(NDS)-0833, 2021).", "The hyperfine field rests on the calculated magnetic order, leaves out its orbital and dipolar parts, and isn't given as a value. At Sb in Pd₂MnSb it was 15% too large (Phys. Rev. C 13, OSTI 7362589).", "The isomer shift is against CaSnO₃ or SnO₂, from the density at the nucleus by a straight line that is fitted to the measured shifts of 27 sites. How well it ranks similar crystals hasn't been tested.", "Spin–orbit coupling is left out, which can move the gradients at and beside Sn and Sb. In our tests it moved some heavy elements' by next to nothing, and Bi's in Bi₂Se₃ by over half.", "The gradients are those of the magnetic state, whose order, uneven filling of the orbitals or slight distortion can give a site a gradient or an asymmetry that the structure's symmetry forbids."], "caution": "The crystal's structure or ground state is in some doubt; see the notes after the results.", "structure": {"cell": {"a": 14.51, "b": 7.705, "c": 7.713}, "sites": [["Sc", "4a", 0, 0, 0], ["Sc", "16g", 0.1352, 0.1632, 0.337], ["Sn", "8f", 0, 0.1394, 0.6384], ["Sb", "8d", 0.2029, 0, 0]], "relaxed_in": "r²SCAN", "starting_structure": "a guess, made by putting other elements into another crystal's structure, and relaxing or resizing it with learned potentials"}, "values": {"sites": {"Sn": {"isomer_shift_mm_per_s": 1.8, "quadrupole_splitting_mm_per_s": -0.84, "Vzz_1e21_V_per_m2": 10.2, "asymmetry": 0.03, "Vzz_axis": "towards a neighbouring Sn", "contact_hyperfine_field_T": null}}}, "ground_state": {"method": "r²SCAN", "program": "dft", "energy_above_hull_meV_per_atom": 0, "magnetic_order": "ferromagnetic"}, "notes_on_the_results": {"notes": ["At Sn the calculation gives a contact hyperfine field of −8.4 T, counted as positive along the crystal's net spin moment.", "By Löwdin's projections, Sn's valence shell holds 1.42 s and 3.41 p electrons, of which the p orbital along the axis of Vzz holds 1.01 electrons, and the two across it 1.20 each on average. These counts move charge from anions to cations, so they compare only between sites with like neighbours, and to about 0.03 electron. In our tests an imbalance of under 0.2 electron followed the gradient poorly. In a few test crystals an s electron was worth about +3.6 mm/s of shift, and a p electron −0.4.", "The remaining notes are on the crystal's structure and ground state.", "DFT often gives a metal weak moments that the real one lacks, so this one's may not be real."]}, "run_times": {"this_property": ["r²SCAN single point with electric field gradients, 2 runs (18 atoms, spin-polarised): 38 s (200 k-points) and 2.0 min (560 k-points) on 16 vCPUs (AMD EPYC).", "r²SCAN single point (18 atoms, 200 k-points, spin-polarised): 79 s on 16 vCPUs (AMD EPYC).", "Together these used 63 vCPU-minutes."]}}